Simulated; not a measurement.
{"formula": "Au6InSn", "space_group": "P4/mmm", "property": "orbital make-up of the electronic states", "method": {"name": "r²SCAN, with Löwdin's projections of the states", "program": "our DFT code", "known_error": "In our tests on 61 crystals, our DFT code and VASP agreed within 0.05 eV on a centre and 1 point on a share nine times in ten, but another choice of orbitals often changes a share by 10 to 60% of itself, and typically moves a centre by 0.1 eV, or by 0.3 for an early metal's d and 0.7 for a metal's p."}, "notes": ["Our DFT code projects the states on free atoms' orbitals, made orthogonal by Löwdin's method, and our own script averages over energy, so counts and shares are approximate.", "A shell's centre is the mean energy of the middle 80% of its filled states, over all its element's atoms, and its marks are the means around their 10% and 90% points. Its count includes its share of the bonds, so a formally empty shell has one too.", "Energies are from the Fermi level, and states are counted down to −12 eV, or −17 for In 5s, In 5p, Sn 5s and Sn 5p. A shell may have gaps between its marks, so its centre is a mean and needn't be a level. Weight in a distant band can pull a mark far out, and the centre too.", "Densities of states are of both spins, and are converged to about 5%, except beside narrow peaks and in dips. Those at the Fermi level are averaged over about 0.1 eV, so beside a steep edge they take in its tail.", "The rest of the states lies in shells that aren't named, such as most elements' outer s, or in no orbital, as between the atoms. Most metals' empty p shells aren't projected on, so their neighbours' counts and shares take in part of that weight.", "These states are calculated without spin–orbit coupling, which would split Au 5d, In 5p and Sn 5p."], "caution": "The crystal's structure or ground state is in some doubt; see the notes after the results.", "values": {"filled_shells": {"Au 5d": {"electrons_per_atom": 9.7, "centre_eV": -4.69, "lower_mark_eV": -6.4, "upper_mark_eV": -2.9}, "In 5s": {"electrons_per_atom": 1.3, "centre_eV": -6.4, "lower_mark_eV": -9.2, "upper_mark_eV": -1.5}, "In 5p": {"electrons_per_atom": 2.4, "centre_eV": -4.33, "lower_mark_eV": -7.7, "upper_mark_eV": -0.6}, "Sn 5s": {"electrons_per_atom": 1.7, "centre_eV": -7.36, "lower_mark_eV": -10.2, "upper_mark_eV": -1.5}, "Sn 5p": {"electrons_per_atom": 2.9, "centre_eV": -4.12, "lower_mark_eV": -7.4, "upper_mark_eV": -0.5}}, "states_at_the_fermi_level_per_eV_per_atom": 0.29, "mean_states_per_eV_per_atom_in_ranges_from_the_fermi_level": {"−1.5 to 0 eV": 0.39, "−0.3 to 0 eV": 0.3, "0 to 0.3 eV": 0.32, "0 to 1.5 eV": 0.32}, "shares_at_the_fermi_level_percent": {"Au 5d": 22, "Sn 5p": 21, "In 5p": 15, "In 5s": 7, "Sn 5s": 5, "the rest": 30}, "states_at_the_fermi_level_per_eV_per_atom_of_its_element": {"Au 5d": 0.085, "In 5s": 0.16, "In 5p": 0.34, "Sn 5s": 0.11, "Sn 5p": 0.49}}, "structure": {"cell": {"a": 4.198, "c": 8.488}, "sites": [["Au", "1a", 0, 0, 0], ["Au", "1b", 0, 0, 0.5], ["Au", "4i", 0, 0.5, 0.2457], ["In", "1c", 0.5, 0.5, 0], ["Sn", "1d", 0.5, 0.5, 0.5]], "relaxed_in": "r²SCAN", "starting_structure": "a calculated one from the Alexandria database"}, "ground_state": {"method": "r²SCAN", "program": "our DFT code", "energy_above_hull_meV_per_atom": 69, "magnetic_order": "none"}, "notes_on_the_results": {"notes": ["Within 1.5 eV of the Fermi level the density of states, per eV and atom and averaged over about 0.1 eV, is highest (0.48) at −0.90 eV. Within 1.5 eV of the Fermi level it is lowest (0.26) at the lower end of that range.", "The remaining notes are on the crystal's structure and ground state.", "Another structure of this formula, one from Alexandria in space group I4/mmm, lies 31 meV per atom below the crystal."]}, "run_times": {"this_property": ["Our DFT code, r²SCAN single point with density of states (8 atoms, 405 k-points, 2,048-point k-mesh for the density of states): 10 s on 16 vCPUs (AMD EPYC)."]}}